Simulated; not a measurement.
{"formula": "Y2TiSnO7", "space_group": "Imma", "property": "dielectric response", "method": {"name": "r²SCAN perturbation theory, at 0 K", "program": "dft"}, "notes": ["The indices and the reflectance, at normal incidence, hold well below the gap and above the vibrations, and the polarisability is by Clausius and Mossotti's relation. A single permittivity is a mean over directions, and the single index and the reflectance follow from the mean electronic permittivity. The principal indices are listed lowest first, and the birefringence is their spread.", "Tensors have x along a and y in the plane of a and b, and a Born tensor is that of the atom at its site's listed position, with a row for each direction of the field. An element's sites are numbered in the structure's order.", "The listed frequencies are harmonic, at Γ and transverse, with each degenerate set given once, and a negative one is imaginary. Stability away from Γ wasn't calculated.", "The values leave out spin–orbit coupling.", "The remaining notes are on the crystal's structure and ground state.", "In a wide-gap oxide of Ti, V, Nb, Ta, Mo or W, the gap in r²SCAN is typically 0 to 15% below the measured edge of absorption, by our tests."], "values": {"static_permittivity": null, "electronic_permittivity": 4.6, "ionic_permittivity": null, "refractive_index": 2.15, "principal_refractive_indices": [2.127, 2.129, 2.179], "birefringence": 0.051, "reflectance_below_the_gap": 0.133, "electronic_polarisability_Å3_per_formula_unit": 17.5, "static_permittivity_tensor": null, "electronic_permittivity_tensor": [[4.53, 0, 0], [0, 4.75, 0], [0, 0, 4.53]], "born_charges_e": [{"site": "Y1", "mean": 3.9, "tensor": [[4.09, 0, 0], [0, 3.96, 0.14], [0, 0.09, 3.64]]}, {"site": "Y2", "mean": 3.93, "tensor": [[3.89, 0, -0.04], [0, 3.69, 0], [0.01, 0, 4.19]]}, {"site": "Ti", "mean": 6.01, "tensor": [[6.02, 0, 0], [0, 6.53, -1.04], [0, -0.42, 5.48]]}, {"site": "Sn", "mean": 4.44, "tensor": [[4.06, 0, 0.21], [0, 4.55, 0], [-0.1, 0, 4.7]]}, {"site": "O1", "mean": -2.64, "tensor": [[-2.73, 0, 0], [0, -2.53, 0], [0, 0, -2.64]]}, {"site": "O2", "mean": -2.95, "tensor": [[-1.66, 0, 0], [0, -5.06, 0], [0, 0, -2.12]]}, {"site": "O3", "mean": -2.35, "tensor": [[-2.67, 0, 0], [0, -2.08, 0], [0, 0, -2.31]]}, {"site": "O4", "mean": -2.58, "tensor": [[-2.75, -0.16, -0.84], [-0.24, -2.27, -0.3], [-0.83, -0.3, -2.73]]}], "infrared_active_frequencies_cm-1": [-87, -53, 28, 91, 100, 121, 133, 136, 140, 169, 173, 194, 212, 216, 217, 257, 284, 291, 298, 315, 322, 351, 361, 387, 389, 416, 428, 446, 448, 462, 524, 579, 585, 645, 692], "permittivity_that_each_adds": null, "other_optical_frequencies_cm-1": [57, 110, 141, 203, 228, 247, 266, 274, 280, 313, 332, 340, 359, 418, 427, 433, 435, 504, 539, 544, 546, 549, 560, 562, 663, 747, 762, 785], "highest_polar_longitudinal_frequency_cm-1": 722}, "structure": {"cell": {"a": 7.226, "b": 7.263, "c": 10.255}, "sites": [["Y", "4a", 0, 0, 0], ["Y", "4c", 0.25, 0.25, 0.25], ["Ti", "4b", 0, 0, 0.5], ["Sn", "4d", 0.25, 0.25, 0.75], ["O", "4e", 0, 0.25, 0.1265], ["O", "4e", 0, 0.25, 0.4303], ["O", "4e", 0, 0.25, 0.8435], ["O", "16j", 0.2039, 0.0354, 0.6246]], "relaxed_in": "r²SCAN", "starting_structure": "a calculated one from the Materials Project"}, "ground_state": {"method": "r²SCAN", "program": "dft", "energy_above_hull_meV_per_atom": 10, "magnetic_order": "none"}, "notes_on_the_results": {"notes": ["The static permittivity is too unsure to count as a result. A vibration at Γ is imaginary, at 87i cm⁻¹, so in r²SCAN the crystal would distort, unless zero-point motion or heat holds it. The ions' response holds only at a minimum. Moving the atoms along the vibration at 87i cm⁻¹ would lower the space group to Ima2. From the electrons and the real vibrations alone, the static permittivity would be 49.0 along a, 23.5 along b and 241 along c, with a mean of 104. That leaves out a polar vibration that came out imaginary or at zero, so a real crystal's value may be far higher for a field along that vibration's dipole.", "The lowest optical vibration's kinetic energy is 89% Ti, and the highest one's 100% O.", "The structure's symmetry forbids piezoelectricity."], "on_the_method": {"known_error": "In our tests against measurements, in r²SCAN, electronic permittivities under 5, in transition metals' compounds, were typically 10% off (4 crystals)."}}, "run_times": {"this_property": ["r²SCAN DFPT Γ-point phonons, permittivity and Born charges with their ground state (22 atoms, 48 k-points, further k-points of its own for the field's response): 52 s on 16 vCPUs (AMD EPYC)."]}}